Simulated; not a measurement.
{"formula": "Zr3CoGe2", "space_group": "Pnma", "property": "electric field gradients and quadrupole couplings", "method": {"name": "r²SCAN", "program": "dft", "known_error": "In our tests on 74 crystals, none a known magnet or with a U, 83 quadrupole couplings lay typically 10% from the measured ones, but small ones can be far off, and in four salts with nearly degenerate d orbitals Fe's Mössbauer splittings were mostly 1.6 to 3 times too large."}, "notes": ["The gradients are for atoms at rest. Vzz is the tensor's principal value of largest size. A coupling is the size of eQVzz/h, for the isotope's tabulated quadrupole moment Q (Stone, IAEA, INDC(NDS)-0833, 2021). A site's number counts its element's sites in the structure's order.", "The gradients are those of the magnetic state, whose order, uneven filling of the orbitals or slight distortion can give a site a gradient or an asymmetry that the structure's symmetry forbids. Where it makes a site's atoms differ, the largest is given. An NQR line leaves out the hyperfine field of that order, which would split it.", "The remaining notes are on the crystal's structure and ground state.", "r²SCAN puts the magnetic metals Cr, Fe and Co too low in energy beside many of their compounds, so one that has been made can seem unstable, most of all where that element is among its competing phases.", "r²SCAN can give a metal moments that are too large, or that the real one lacks, and can choose the wrong order."], "structure": {"cell": {"a": 10.744, "b": 3.907, "c": 10.495}, "sites": [["Zr", "4c", 0.0506, 0.25, 0.1244], ["Zr", "4c", 0.2168, 0.25, 0.8048], ["Zr", "4c", 0.3795, 0.25, 0.0625], ["Co", "4c", 0.1341, 0.25, 0.3603], ["Ge", "4c", 0.3087, 0.25, 0.5047], ["Ge", "4c", 0.4836, 0.25, 0.8117]], "relaxed_in": "r²SCAN", "starting_structure": "a calculated one from the Alexandria database"}, "values": {"sites": {"Zr1": {"Vzz_1e21_V_per_m2": -4.0, "asymmetry": 0.19, "isotope": "91Zr", "quadrupole_coupling_size_MHz": 17.0, "highest_NQR_line_MHz": 5.07}, "Zr2": {"Vzz_1e21_V_per_m2": 7.53, "asymmetry": 0.37, "isotope": "91Zr", "quadrupole_coupling_size_MHz": 32.1, "highest_NQR_line_MHz": 9.38}, "Zr3": {"Vzz_1e21_V_per_m2": -3.73, "asymmetry": 0.09, "isotope": "91Zr", "quadrupole_coupling_size_MHz": 15.9, "highest_NQR_line_MHz": 4.75}, "Co": {"Vzz_1e21_V_per_m2": 4.04, "asymmetry": 0.71, "Vzz_axis": "at 86° to its shortest bond (to Ge)", "isotope": "59Co", "quadrupole_coupling_size_MHz": 41.0, "highest_NQR_line_MHz": 8.32}, "Ge1": {"Vzz_1e21_V_per_m2": 4.57, "asymmetry": 0.06, "isotope": "73Ge", "quadrupole_coupling_size_MHz": 21.6, "highest_NQR_line_MHz": 3.61}, "Ge2": {"Vzz_1e21_V_per_m2": 2.59, "asymmetry": 0.02, "isotope": "73Ge", "quadrupole_coupling_size_MHz": 12.3, "highest_NQR_line_MHz": 2.04}}}, "ground_state": {"method": "r²SCAN", "program": "dft", "energy_above_hull_meV_per_atom": 29, "magnetic_order": "antiferromagnetic"}, "notes_on_the_results": {"notes": ["By Löwdin's projections, Co's d orbitals hold 7.88 electrons, and dxy + dx²−y² − (dxz + dyz)/2 − dz² is +0.04, with z along the axis of Vzz. These counts move charge from anions to cations, so they compare only between sites with like neighbours, and to about 0.03 electron. A positive imbalance makes Vzz more positive, but uneven p orbitals, which aren't counted, often outweigh it.", "At Zr1, Zr2, Zr3, Ge1 and Ge2, a coarser mesh of k-points may change the gradient by up to a quarter, or by 0.04 × 10²¹ V/m² where it is small."]}, "run_times": {"this_property": ["r²SCAN single point with electric field gradients, 2 runs (24 atoms, spin-polarised): 8.1 min (224 k-points) and 9.9 min (420 k-points) on 16 vCPUs (Intel Xeon).", "r²SCAN single point (24 atoms, 224 k-points, spin-polarised): 4.1 min on 16 vCPUs (Intel Xeon).", "Together these used 5.9 vCPU-hours."]}}